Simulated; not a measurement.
{"fragment": "MoO2Cl", "formula": "MoO2Cl", "face": "β-Mo₂N(001)", "about": "Part of a network of reactions for the thermal atomic layer deposition of Mo2N on itself. The slab was cut from the crystal at rev-vdW-DF2's lattice (a = 4.244, c = 7.987 Å), and is 10.3 Å thick, with its lowest 67% of atoms held and Mo and N outermost. In rev-vdW-DF2 it had the lowest surface energy of 12 endings with the film's own formula, of 8 low-index faces that aren't polar, each in its smallest cell. In rev-vdW-DF2's tests of this slab with Cl, CO and an adatom, a finer k-mesh than the energies' moved an energy of adsorption by up to 0.03 eV (1.3%), a wider cell (where the site was the same) by 0.01 eV (0.4%), and more held layers by 0.01 eV (0.6%), where the percentages are of those energies' mean size. In rev-vdW-DF2 3.5% of the bulk crystal's phonon modes are imaginary, down to 125i cm⁻¹, so it may distort, though this slab didn't. By that functional's static energies this ending would take up more N wherever the film is stable, so a lone fragment here binds to a face that would probably be partly covered. Vibrations are taken on a rigid slab, so by the reduced mass the stretch of a bond to one of its N, other than H's, can be a quarter or more too low. The film is taken to be this form of the crystal, though it may grow in another, or be amorphous.", "method": "Plane-wave PAW DFT. rev-vdW-DF2 made the structures and vibrations, from starts that learned potentials proposed, and r²SCAN+rVV10, optB88-vdW and RPBE are single points on those structures. optB88-vdW is close kin to rev-vdW-DF2, so their agreement shows little, and RPBE has no dispersion, so it binds large fragments too weakly. A star marks what is adsorbed. Each fragment is alone in its cell on a clean face, where a film that grows is crowded and rough. Energies are electronic, with no zero-point energy unless they say so. The slab is Mo72N36, with its lowest 72 atoms held, in a cell of 1.08 nm² by 27.5 Å, with a dipole correction. Its k-mesh is 2×2 shifted for structures and 3×3 shifted for energies, which are extrapolated from a Gaussian smearing of 0.2 eV. Each energy had a search for lower electronic states. rev-vdW-DF2's also tested for a magnet, and the other methods have spin only where it found one. Free molecules and solids were relaxed in rev-vdW-DF2 too, in cells and meshes of their own, and each method has one cutoff for them and the slab. Atoms count as bonded within 1.22 times the sum of their covalent radii plus 0.1 Å, and hollows of different stacking aren't told apart. Wavenumbers are with the slab held still, so by the reduced mass the stretch of a bond to one of its atoms is too low, by up to about half where that atom is much the lighter.", "search": "The learned potential PET-MAD relaxed 112 starts, which were made by docking it at random sites. It then tried 64 changes to the lowest. Another learned potential relaxed 144 more starts. DFT relaxed 5 of the proposed structures.", "known_errors": ["Against 9 binding energies of H, O and small molecules on Ru, Rh and Ir, derived from measurements, the mean absolute error was 0.33 eV (29% of the mean size) in rev-vdW-DF2, 0.49 (43%) in r²SCAN+rVV10, 0.33 (29%) in optB88-vdW and 0.29 (25%) in RPBE. In rev-vdW-DF2, all of them were too strong. RPBE's error is mostly that of NH₃ and two alkanes, which it binds too weakly or not at all. In rev-vdW-DF2, 7 differences between them of over 0.2 eV (0.61 on average) were 25% off, and 100% had the right sign. So rev-vdW-DF2 missed our pass mark (0.2 eV and 25%, with differences under 50% off and 85% right in sign). Trends between faces are barely tested. No measured case had a halogen, a precursor or a large ligand, or was on Mo or a compound.", "In all 26 whole reactions that were checked against tabulated enthalpies (of metal halides, carbonyls and RuO₄), all four methods put the way from the gaseous precursor to the film too far uphill, by a mean 1.6 to 1.9 eV a molecule (47% to 57% of the mean size). Their spread doesn't show this error, and how it's shared among the steps is unknown.", "A random 75 early fragments were searched again, about three times as hard and from another seed. In rev-vdW-DF2 that found a state over 0.1 eV lower (3% of a mean formation energy) in 6 of them, by at most 0.8 eV. The larger ones among them had had about 50 to 65 starts on PET-MAD, where later ones have 112."], "first_starts_that_became_something_else_on_PET-MAD": {"MoO2* + Cl*": 2}, "adsorption_energy_eV": {"reaction": "MoO2Cl(g) → MoO2Cl*", "unpaired_electrons_in_the_gas": 1, "rev-vdW-DF2": -5.43, "r²SCAN+rVV10": -5.79, "optB88-vdW": -5.41, "RPBE": -3.86, "range": "1.93 eV, 38% of their mean size (0.38 eV without RPBE)", "signs": "agree"}, "formation_energy_eV": {"reaction": "Mo(solid) + HCl(g) + 2 H2O(g) → MoO2Cl* + 2.5 H2(g)", "rev-vdW-DF2": -3.65, "r²SCAN+rVV10": -3.84, "optB88-vdW": -3.95, "RPBE": -2.56, "range": "1.39 eV, 40% of their mean size (0.30 eV without RPBE)", "signs": "agree"}, "desorption": {"about": "Whole, by detailed balance with an ideal gas, assuming that every collision sticks with no barrier, on 15 sites a nm². It may react sooner. The adsorbate's atoms vibrate harmonically on a rigid slab, with imaginary modes and those under 50 cm⁻¹ raised to that, which understates the entropy of what is loosely bound.", "°C": [200, 300, 400], "rev-vdW-DF2_zero_point_change_on_adsorbing_eV": 0.05, "free_energy_of_adsorption_at_10_Pa_eV": {"rev-vdW-DF2": [-3.89, -3.58, -3.28], "r²SCAN+rVV10": [-4.25, -3.95, -3.64], "optB88-vdW": [-3.88, -3.57, -3.27], "RPBE": [-2.33, -2.02, -1.72]}, "log10_rate_constant_per_s": {"rev-vdW-DF2": [-37.7, -27.8, -20.8], "r²SCAN+rVV10": [-41.5, -30.9, -23.5], "optB88-vdW": [-37.5, -27.7, -20.8], "RPBE": [-21.0, -14.0, -9.2], "range": [20.5, 16.9, 14.3], "range_without_RPBE": [4.0, 3.2, 2.7]}}, "in_rev-vdW-DF2": {"bonded": "Mo to 4 Mo; Cl to 1 Mo; O to 1 Mo (×2)", "bonds_to_the_slab_Å": {"Mo1–Mo(s)": [2.73, 2.74, 2.89, 3.05], "Cl2–Mo(s)": [2.54], "O3–Mo(s)": [2.0], "O4–Mo(s)": [2.03]}, "own_bonds_Å": {"Mo1–Cl2": 2.42, "Mo1–O3": 1.81, "Mo1–O4": 1.83}, "bader_charge_e": -1.13, "bader_charges_e": {"Mo1": 1.35, "Cl2": -0.59, "O3": -0.92, "O4": -0.97}, "work_function_eV": {"clean": 4.15, "with_it": 4.42}, "d_band_centre_of_the_bonded_atoms_when_clean_eV": -0.3, "largest_move_of_a_slab_atom_Å": 0.15, "wavenumbers_cm-1": "89 98 114 182 194 211 289 322 403 446 697 722", "poses_and_their_eV_above_it_on_the_structures_mesh": [["Mo to 4 Mo; Cl to 1 Mo; O to 1 Mo (×2)", 0.0], ["Mo to 4 Mo; Cl to 1 Mo; O to 1 Mo (×2)", 0.1], ["Mo to 3 Mo; O to 1 Mo (×2)", 0.19], ["Mo to 4 Mo; Cl to 1 Mo; O to 1 Mo (×2)", 0.31]], "structure_Å": "Mo1 0.00 0.00 1.73; Cl2 -1.28 1.97 2.33; O3 -1.33 -1.23 1.73; O4 1.52 -1.01 1.87; Mo(s) 1.56 1.67 -0.29; Mo(s) -1.38 -1.24 -0.27; Mo(s) 1.61 -1.18 -0.15; Mo(s) -1.30 1.72 -0.20"}, "run_times": ["a search for a fragment's poses with the learned potential PET-MAD (112 atoms): 1,135 s on 16 vCPUs (AMD EPYC).", "relaxations with a learned potential, and not DFT (112 atoms): 29 s on one shared H100.", "rev-vdW-DF2 relaxation of a slab, 6 runs (108 to 112 atoms): 56 to 646 s each on 16 vCPUs (AMD EPYC, Intel Xeon).", "rev-vdW-DF2 single point on a slab, with a search for lower electronic states, 3 runs (108 to 112 atoms): 31 to 1,487 s each on 16 vCPUs (AMD EPYC, Intel Xeon).", "r²SCAN+rVV10 single point on a slab, with a search for lower electronic states, 2 runs (108 to 112 atoms): 227 to 230 s each on 16 vCPUs (AMD EPYC).", "optB88-vdW single point on a slab, with a search for lower electronic states, 2 runs (108 to 112 atoms): 69 to 95 s each on 16 vCPUs (AMD EPYC, Intel Xeon).", "RPBE single point on a slab, with a search for lower electronic states, 2 runs (108 to 112 atoms): 87 to 122 s each on 16 vCPUs (Intel Xeon).", "rev-vdW-DF2 force constants of an adsorbate by finite differences in the DFT code (112 atoms): 1,701 s on 16 vCPUs (Intel Xeon)."]}